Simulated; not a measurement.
{"formula": "TaNi2Pt", "space_group": "I-4m2", "property": "electric field gradients and quadrupole couplings", "method": {"name": "r²SCAN", "program": "our DFT code", "known_error": "These runs use's own PAW data, which differ from the ground state's."}, "notes": ["The gradients are for atoms at rest. Vzz is the tensor's principal value of largest size. A coupling is the size of eQVzz/h, for the isotope's tabulated quadrupole moment Q (Stone, IAEA, INDC(NDS)-0833, 2021). A site's number counts its element's sites in the structure's order.", "Spin–orbit coupling is left out, which can move the gradients at and beside Ta and Pt. In our tests it moved some heavy elements' by next to nothing, and Bi's in Bi₂Se₃ by over half.", "We haven't compared a gradient at Pt with measurement, so the known error doesn't cover it."], "caution": "Some of these results are doubtful; see the notes after them.", "values": {"sites": {"Ta": {"Vzz_1e21_V_per_m2": -6.45, "asymmetry": 0.0, "isotope": "181Ta", "quadrupole_coupling_size_MHz": 495, "highest_NQR_line_MHz": 106}, "Ni1": {"Vzz_1e21_V_per_m2": -5.18, "asymmetry": 0.0, "isotope": "61Ni", "quadrupole_coupling_size_MHz": 20.3, "highest_NQR_line_MHz": 10.1}, "Ni2": {"Vzz_1e21_V_per_m2": -0.29, "asymmetry": 0.0, "isotope": "61Ni", "quadrupole_coupling_size_MHz": 1.15, "highest_NQR_line_MHz": 0.575}, "Pt": {"Vzz_1e21_V_per_m2": -4.59, "asymmetry": 0.0, "Vzz_axis": "along c"}}}, "structure": {"cell": {"a": 3.705, "c": 7.745}, "sites": [["Ta", "2a", 0, 0, 0], ["Ni", "2b", 0, 0, 0.5], ["Ni", "2c", 0, 0.5, 0.25], ["Pt", "2d", 0, 0.5, 0.75]], "relaxed_in": "r²SCAN", "starting_structure": "a calculated one from the Alexandria database"}, "ground_state": {"method": "r²SCAN", "program": "our DFT code", "energy_above_hull_meV_per_atom": 0, "magnetic_order": "none"}, "notes_on_the_results": {"notes": ["By Löwdin's projections in our DFT code, Pt's d orbitals hold 8.88 electrons, and dxy + dx²−y² − (dxz + dyz)/2 − dz² is +0.05, with z along the axis of Vzz. These counts move charge from anions to cations, so they compare only between sites with like neighbours, and to about 0.03 electron. A positive imbalance makes Vzz more positive, but uneven p orbitals, which aren't counted, often outweigh it.", "The gradient at Pt is what is left of large parts that cancel.", "The gradient at Ni1 and Ni2 is less sure than the known error says. In our repeats of gradients over 0.3 × 10²¹ V/m² that passed our other checks, our DFT code's and VASP's sizes differed by over a quarter at 17 of 48 sites of Ni, against 4% of the sites of most other elements.", "At Ta, Ni1 and Ni2, a coarser mesh of k-points may change the gradient by up to a quarter, or by 0.04 × 10²¹ V/m² where it is small."]}, "run_times": {"this_property": ["Our DFT code, r²SCAN single point with electric field gradients (4 atoms, 18,000 k-points): 3.6 min on 4 vCPUs (Intel Xeon).", "Our DFT code, r²SCAN single point with electric field gradients on a coarser k-mesh as a check (4 atoms, 7,776 k-points): 65 s on 4 vCPUs (Intel Xeon).", "Our DFT code, r²SCAN single point (4 atoms, 3,888 k-points): 36 s on 4 vCPUs (AMD EPYC).", "Together these used 21 vCPU-minutes."]}}